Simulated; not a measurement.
{"formula": "NaMnSb", "space_group": "P4/nmm", "property": "band gap and magnetic moments under pressure", "method": {"name": "r²SCAN, from cells of slightly less and more volume with the shape and atoms relaxed, at 0 K", "program": "dft", "known_error": "In our tests of r²SCAN on nine mostly stiff crystals without moments, the gap's dE/d ln V was on average 1.0 eV from the measured one and its dE/dP 7 meV per GPa, though a soft crystal's error per GPa can be many times that, and those tests say nothing of a magnet's slopes."}, "notes": ["The slopes leave out spin–orbit coupling, which can change them.", "The remaining notes are on the crystal's structure and ground state.", "r²SCAN can choose the wrong magnetic order, or give one to a crystal that really has none."], "caution": "Some of these results are doubtful; see the notes after them.", "values": {"gap_slope_with_pressure_meV_per_GPa": -44.0, "gap_slope_with_log_volume_eV": 1.41, "least_direct_gap_slope_with_log_volume_eV": 0.93, "log_moment_slope_with_log_volume": 0.22, "hydrostatic_bulk_modulus_GPa": 32.2}, "structure": {"origin_choice": 2, "cell": {"a": 4.45, "c": 7.487}, "sites": [["Na", "2c", 0.25, 0.25, 0.348], ["Mn", "2a", 0.75, 0.25, 0], ["Sb", "2c", 0.25, 0.25, 0.7798]], "relaxed_in": "r²SCAN", "starting_structure": "a calculated one from the Materials Project"}, "ground_state": {"method": "r²SCAN", "program": "dft", "energy_above_hull_meV_per_atom": 0, "band_gap_eV": 0.83, "band_gap_with_spin_orbit_eV": 0.74, "magnetic_order": "antiferromagnetic"}, "notes_on_the_results": {"notes": ["With 2% less and more volume (steps of 0.02 in ln V), and the shape and atoms relaxed, in the same magnetic order, the pressure changes by +0.67 and −0.62 GPa, which is a bulk modulus of 32.2 GPa. Each 1% of volume changes a by 0.32% and c by 0.36%.", "The r²SCAN gap changes by −28 meV when squeezed and by +28 meV when stretched, so dE/d ln V is 1.41 eV and dE/dP is −44.0 meV per GPa.", "The least direct gap changes by −21 meV when squeezed and by +17 meV when stretched, so its dE/d ln V is 0.93 eV and its dE/dP is −29.1 meV per GPa.", "The integral of the spin density's size, which is 1.53 μB per atom, changes by −0.46% when squeezed and by +0.44% when stretched, so d ln m/d ln V is 0.22.", "A slope of under 1 eV in the volume is within the method's error, so even its sign is unsure.", "The remaining notes are on the crystal's structure and ground state.", "Without a U, the gap in r²SCAN of a compound with moments on an open d shell can be several times too narrow."]}, "run_times": {"this_property": ["r²SCAN relaxation in a fixed cell, 5 runs (6 atoms, 294 k-points, spin-polarised): from 7 s (1 step) to 15 s (3 steps) on 16 vCPUs (AMD EPYC), summing to 57 s.", "r²SCAN single point with band energies, 3 runs (6 atoms, 294 k-points, bands at 25 k-points, spin-polarised): 19 to 21 s each on 4 vCPUs (AMD EPYC), summing to 61 s.", "Together these used 19 vCPU-minutes."]}}